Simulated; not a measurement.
{"formula": "TaCo2B2", "space_group": "Cmc2_1", "property": "magnetic ground state among collinear orders", "method": {"name": "r²SCAN", "program": "dft", "known_error": "On metals of V to Ni other than oxides and halides in our tests, it told rightly whether a magnet has a net moment or is an antiferromagnet in 82 of 96, made strong magnets' net moments 14% too large on average, and gave moments to 13 of 22 that have no magnetic order. Its competing phases and elements may have used any of our builds. Put on one zero, their energies agreed within 0.13 meV per atom in nine of ten, but about one magnetic run in fifty ended in another state."}, "notes": ["The moments are spins alone, and a site's is that within a sphere whose radius is about 0.4 of its atom's shortest bond.", "A label such as Co1 counts that element's sites, in the structure's order.", "The values with spin–orbit coupling rest on a further run, with no atom moved and the spins started along c. All the others leave it out.", "r²SCAN puts the magnetic metals Cr, Fe and Co too low in energy beside many of their compounds, so one that has been made can seem unstable, most of all where that element is among its competing phases.", "Plain r²SCAN's moments in the antiferromagnetic metals that we tested were about right where the measured ones are large, but 1 to 2 μB too high where those are about 2 μB or less. Plain r²SCAN also gives moments, small or large, to many metals that have no magnetic order."], "caution": "Some of these results are doubtful; see the notes after them.", "structure": {"cell": {"a": 3.192, "b": 9.493, "c": 6.292}, "sites": [["Ta", "4a", 0, 0.0855, 0], ["Co", "4a", 0, 0.1926, 0.3866], ["Co", "4a", 0, 0.3847, 0.1468], ["B", "4a", 0, 0.2548, 0.6958], ["B", "4a", 0, 0.4326, 0.8133]], "relaxed_in": "r²SCAN", "starting_structure": "a calculated one from the Alexandria database"}, "values": {"magnetic_order": "antiferromagnetic", "kind_of_order_is_decided_in_this_method": false, "net_moment_μB_per_formula_unit": 0.0, "site_moments_μB": {"Co1": [0.1, -0.1, 0.05, -0.05], "Co2": [0.43, -0.43]}, "with_spin_orbit": {"sizes_of_spin_moments_μB": {"Co": {"from": 0.06, "to": 0.41}}}, "without_it_on_the_same_k_points": {"sizes_of_spin_moments_μB": {"Co": {"from": 0.06, "to": 0.45}}}, "list_of_orders": [{"order": "the ground state's order (spins opposed in all of the Co2–Co2 pairs at 3.19 Å and half at 3.83 Å)", "energy_meV_per_magnetic_atom": -2.7}, {"order": "no moments", "energy_meV_per_magnetic_atom": 0}]}, "ground_state": {"method": "r²SCAN", "program": "dft", "energy_above_hull_meV_per_atom": 44}, "notes_on_the_results": {"notes": ["By their coarse meshes of k-points, the list's energies can be several meV off.", "Another structure of this formula, one from OQMD in space group I4/mmm, lies 40 meV per atom below the crystal.", "The magnetic order is undecided, since the lowest states are too close to rank with confidence. The values are for one of them. Spins are opposed in all of the Co2–Co2 pairs at 3.19 Å and in half at 3.83 Å. DFT often gives a metal weak moments that the real one lacks, so this one's may not be real.", "This is the lowest state found from ten collinear starts. The list's distances and energies, per magnetic atom, are from rougher runs with fewer k-points, on the structure relaxed from parallel spins. With the full k-points, and relaxed only where that promised a gain, this state lies 2.6 meV per magnetic atom below the state without moments. Relaxing this order promised next to no gain, so its structure is the one to which the parallel start relaxed. The atoms that count as magnetic here are half of the Co."]}}